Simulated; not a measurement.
{"formula": "Ga7Sn", "space_group": "I4/mmm", "property": "optical response and colour of a metal", "method": {"name": "r²SCAN", "program": "dft", "known_error": "In our tests on 21 metals, its reflectance near 633 nm missed the measured one by 4 percentage points in the median, but by 19 to 28 in copper, TiN and AuAl₂, and in an earlier test by 38 in VN."}, "notes": ["The spectrum is that of independent particles, without local fields or spin–orbit coupling. The free electrons' damping isn't calculated, but taken as 0.1 eV. The transitions between bands are smeared by 0.1 eV, and their lifetimes, which would smooth peaks and dips, are left out.", "A reflectance is a flat surface's at normal incidence, and the colour is that of its mirror reflection in daylight. They and ε are means over polarisations. The film is free-standing and has that mean ε, and the sunlight is AM1.5G. The sphere is far smaller than the wavelength, and a value for a range is a mean over photon energy.", "The lowest plasmon is taken as the first energy at which ε₁ rises through zero with an ε₂ under 2, or under 5 if that zero is sharp. The strongest peak of energy loss can lie far higher. Over 8 eV ε₁ often grazes zero, so the plasmon can be many eV wide, and another zero could have counted. Its energy hasn't been tested against measurement.", "The remaining notes are on the crystal's structure and ground state.", "r²SCAN puts grey tin, the reference for Sn, about 0.1 eV per atom too far below white tin, the metal (against the real difference in Mehl et al., arXiv:2010.07168). So a metal's formation energy can be about 0.1 eV too high for each Sn atom, as our fit to measured intermetallics also finds, with a wide scatter. That changes its energy above the hull only where elemental Sn is a competing phase."], "values": {"unscreened_plasma_energy_of_free_electrons_eV": 11.23, "least_unscreened_plasma_energy_over_polarisations_eV": 10.75, "polarisation_of_plasmon_and_onset": "none, as they are those of the mean ε", "lowest_plasmon_eV": 13.55, "interband_onset_eV": null, "reflectance_percent": {"450 nm": 92, "550 nm": 91, "633 nm": 91, "650 nm": 91}, "permittivity_at_633_nm": {"ε1": -59, "ε2": 23}, "interband_ε2": {"0.5 eV": 67, "0.75 eV": 64, "1 eV": 67, "1.25 eV": 50, "1.5 eV": 46, "2 eV": 20, "3 eV": 5.6, "5 eV": 1.1}, "plasmonic_quality_−ε1/ε2_at_633_nm": 2.5, "colour_CIELAB": {"L*": 96, "a*": 0, "b*": 0, "C*": 0}, "sunlight_absorbed_by_an_opaque_piece_percent": 9, "daylight_through_a_10_nm_film_percent": 8, "width_of_hyperbolic_range_eV": 0.0, "absorption_of_a_small_sphere_in_water_um2_per_um3": {"400 to 700 nm": 2.4, "700 to 1350 nm": 0.88}, "mean_interband_ε2_from_800_to_2500_nm": 57}, "structure": {"cell": {"a": 4.082, "c": 18.536}, "sites": [["Ga", "2a", 0, 0, 0], ["Ga", "4e", 0, 0, 0.2485], ["Ga", "8g", 0, 0.5, 0.1332], ["Sn", "2b", 0, 0, 0.5]], "relaxed_in": "r²SCAN", "starting_structure": "a calculated one from the Alexandria database"}, "ground_state": {"method": "r²SCAN", "program": "dft", "energy_above_hull_meV_per_atom": 170, "magnetic_order": "none"}, "notes_on_the_results": {"notes": ["The free electrons' plasma energy is 11.23 eV (11.5 across c and 10.8 along c). With the transitions between bands, the lowest plasmon lies at 13.55 eV, where the mean ε₁ rises through zero and ε₂, with the free electrons' part, is 0.06.", "The mean ε₂ of the transitions between bands is already over 1 at 0.3 eV, the lowest energy that is looked at, so no onset is given. A clear window, in which it stays under 1 just above the plasmon, is looked for only where the plasmon lies under 5 eV.", "The absorption of a small sphere of it in water has no strong, clear peak between 0.5 and 5 eV, but rises to 24 μm² per μm³ by 5 eV. The sphere's plasmon needs ε₁ near −3.5 and a small ε₂."]}, "run_times": {"this_property": ["r²SCAN single point with independent-particle optics (8 atoms, 512 k-points, 102 bands, k·p interpolation between the k-points): 3.5 min on 4 vCPUs (Intel Xeon)."]}}